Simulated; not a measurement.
{"formula": "Na2Sr2US6", "space_group": "C2/m", "property": "Bader charges", "method": {"name": "r²SCAN+rVV10, with Bader's analysis of the density", "program": "our DFT code", "known_error": "In our tests on over 100 crystals, our DFT code's and VASP's mean charges of an element differed by 0.01 e in the median, and by about 0.3 e at most, in perchlorates, where our DFT code's match a calculation with all the electrons."}, "notes": ["A Bader charge is not an oxidation state: in a salt it's usually smaller, and in an alloy it also counts how the atoms share the space.", "Our own script averages the atoms' charges, and gives any maximum of the density on a bond between two like atoms of a non-metal or metalloid to those atoms.", "The values leave out spin–orbit coupling.", "The remaining notes are on the crystal's structure and ground state.", "The gap in r²SCAN+rVV10 is typically 20 to 30% too narrow, by our tests.", "With spin–orbit coupling a gap in r²SCAN+rVV10 is usually too narrow, so it needn't be nearer the real one than the gap without."], "structure": {"cell": {"a": 7.324, "b": 12.217, "c": 6.839, "beta": 110.63}, "sites": [["Na", "4g", 0, 0.1727, 0], ["Sr", "4h", 0, 0.337, 0.5], ["U", "2c", 0, 0, 0.5], ["S", "4i", 0.2088, 0, 0.2707], ["S", "8j", 0.2224, 0.1496, 0.7317]], "relaxed_in": "r²SCAN+rVV10", "starting_structure": "a calculated one from the Alexandria database"}, "values": {"mean_charges_e": {"Na": 0.87, "Sr": 1.52, "U": 2.21, "S": -1.16}, "mean_basin_volumes_Å3": {"Na": 9.7, "Sr": 18.8, "U": 17.4, "S": 35.0}}, "ground_state": {"method": "r²SCAN+rVV10", "program": "our DFT code", "energy_above_hull_meV_per_atom": 73, "magnetic_order": "none"}, "run_times": {"this_property": ["Our DFT code, r²SCAN+rVV10 single point with Bader charges (11 atoms, 135 k-points): 13 s on 16 vCPUs (Intel Xeon)."]}}